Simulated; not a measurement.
{"formula": "Ba5Sn2", "space_group": "Ibam", "property": "electric field gradients and quadrupole couplings", "method": {"name": "r²SCAN", "program": "dft", "known_error": "In our tests on 74 crystals, none a known magnet or with a U, 83 quadrupole couplings lay typically 10% from the measured ones, but small ones can be far off, and in four salts with nearly degenerate d orbitals Fe's Mössbauer splittings were mostly 1.6 to 3 times too large."}, "notes": ["The gradients are for atoms at rest. Vzz is the tensor's principal value of largest size. A coupling is the size of eQVzz/h, for the isotope's tabulated quadrupole moment Q (Stone, IAEA, INDC(NDS)-0833, 2021). A site's number counts its element's sites in the structure's order.", "Spin–orbit coupling is left out, which can move the gradients at and beside Sn. In our tests it moved some heavy elements' by next to nothing, and Bi's in Bi₂Se₃ by over half.", "The gradients are those of the magnetic state, whose order, uneven filling of the orbitals or slight distortion can give a site a gradient or an asymmetry that the structure's symmetry forbids. Where it makes a site's atoms differ, the largest is given. An NQR line leaves out the hyperfine field of that order, which would split it."], "caution": "Some of these results are doubtful; see the notes after them.", "structure": {"cell": {"a": 9.454, "b": 17.031, "c": 7.716}, "sites": [["Ba", "4a", 0, 0, 0.25], ["Ba", "8g", 0, 0.2286, 0.25], ["Ba", "8j", 0.1517, 0.4207, 0], ["Sn", "8j", 0.2232, 0.6272, 0]], "relaxed_in": "r²SCAN", "starting_structure": "a calculated one from the Alexandria database"}, "values": {"sites": {"Ba1": {"Vzz_1e21_V_per_m2": -3.33, "asymmetry": 0.96, "Vzz_axis": "along a", "isotope": "137Ba", "quadrupole_coupling_size_MHz": 19.0, "highest_NQR_line_MHz": 10.9}, "Ba2": {"Vzz_1e21_V_per_m2": -9.9, "asymmetry": 0.53, "Vzz_axis": "along a", "isotope": "137Ba", "quadrupole_coupling_size_MHz": 56.5, "highest_NQR_line_MHz": 29.5}, "Ba3": {"Vzz_1e21_V_per_m2": 7.32, "asymmetry": 0.17, "Vzz_axis": "at 27° to its shortest bond (to Sn)", "isotope": "137Ba", "quadrupole_coupling_size_MHz": 41.8, "highest_NQR_line_MHz": 21.0}, "Sn": {"Vzz_1e21_V_per_m2": -2.94, "asymmetry": 0.02}}}, "ground_state": {"method": "r²SCAN", "program": "dft", "energy_above_hull_meV_per_atom": 61, "magnetic_order": "antiferromagnetic"}, "notes_on_the_results": {"notes": ["At Sn, a coarser mesh of k-points may change the gradient by up to a quarter, or by 0.04 × 10²¹ V/m² where it is small.", "Where the asymmetry is near 1, Vzz's sign and axis say little.", "The remaining notes are on the crystal's structure and ground state.", "Another structure of this formula, one from Alexandria in space group C2/c, lies 8 meV per atom below the crystal.", "DFT often gives a metal weak moments that the real one lacks, so this one's may not be real."]}, "run_times": {"this_property": ["r²SCAN single point with electric field gradients, 2 runs (28 atoms, spin-polarised): 1.8 min (48 k-points) and 2.9 min (80 k-points) on 16 vCPUs (Intel Xeon)."]}}